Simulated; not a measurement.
{"formula": "Li2Mg(SeO3)2", "space_group": "P-3", "property": "effective masses", "method": {"name": "r²SCAN+rVV10 without spin–orbit coupling or phonons, as the bare bands' conductivity masses, averaged over each edge's carriers at 300 K", "program": "The DFT code and BoltzTraP2 26.3.1", "known_error": "In our tests against HSE06 with spin–orbit coupling, r²SCAN's mean masses were 8% off for the electrons of 12 semiconductors and 13% off for the holes of nine, which were mostly too light."}, "notes": ["A carrier's mass is the harmonic mean over directions.", "The distance to the next band is the least at one k-point, among the states within 0.1 eV of the edge.", "Coordinates of k are in the reciprocal axes of the conventional cell.", "The remaining notes are on the crystal's structure and ground state.", "The gap in r²SCAN+rVV10 is typically 20 to 30% too narrow, by our tests."], "values": {"electron_mass_mₑ": 1.4, "electron_masses_by_direction_mₑ": {"in the ab plane": 1.5, "along c": 1.3}, "electron_density_of_states_mass_mₑ": 2.2, "effective_density_of_conduction_states_at_300_K_per_cm3": 8.4e+19, "conduction_bottom_at": "near k = (0.33, 0.33, 0.25)", "distance_to_the_next_conduction_band_eV": 0.83, "hole_mass_mₑ": 3.0, "hole_masses_by_direction_mₑ": {"in the ab plane": 3.8, "along c": 2.1}, "hole_density_of_states_mass_mₑ": 2.8, "effective_density_of_valence_states_at_300_K_per_cm3": 1.2e+20, "valence_top_at": "A", "distance_to_the_next_valence_band_eV": 0.76}, "structure": {"cell": {"a": 5.081, "c": 6.224}, "sites": [["Li", "2d", "1/3", "2/3", 0.1297], ["Mg", "1a", 0, 0, 0], ["Se", "2d", "1/3", "2/3", 0.6847], ["O", "6g", 0.047, 0.3589, 0.8089]], "relaxed_in": "r²SCAN+rVV10", "starting_structure": "a calculated one from the Alexandria database"}, "ground_state": {"method": "r²SCAN+rVV10", "program": "dft", "energy_above_hull_meV_per_atom": 30, "magnetic_order": "none"}, "run_times": {"this_property": ["r²SCAN+rVV10 single point with band energies, 2 runs (11 atoms, 81 k-points): 4 s (bands at 1 k-point) and 8 s (bands at 68 k-points) on 4 vCPUs (Intel Xeon).", "r²SCAN+rVV10 single point with band energies, 4 runs (11 atoms, 81 k-points): from 4 s (bands at 189 k-points) to 10 s (bands at 289 k-points) on 16 vCPUs (Intel Xeon), summing to 31 s.", "BoltzTraP2, band interpolation and Boltzmann transport (11 atoms, 3 bands, 506 irreducible k-points): 7 s on 4 vCPUs (Intel Xeon).", "Together these used 9.5 vCPU-minutes."]}}